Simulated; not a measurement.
{"formula": "Y2NiAl2", "space_group": "Immm", "property": "Bader charges", "method": {"name": "r²SCAN, with Bader's analysis of the density", "program": "our DFT code", "known_error": "In our tests on over 100 crystals, our DFT code's and VASP's mean charges of an element differed by 0.01 e in the median, and by about 0.3 e at most, in perchlorates, where our DFT code's match a calculation with all the electrons."}, "notes": ["A Bader charge is not an oxidation state: in a salt it's usually smaller, and in an alloy it also counts how the atoms share the space.", "Our own script averages the atoms' charges, and gives any maximum of the density on a bond between two like atoms of a non-metal or metalloid to those atoms.", "Electrons between the atoms, as in an electride, count as an atom's unless the density has a maximum there."], "structure": {"cell": {"a": 4.197, "b": 5.325, "c": 9.35}, "sites": [["Y", "4i", 0, 0, 0.3021], ["Ni", "2b", 0, 0.5, 0.5], ["Al", "4g", 0, 0.2445, 0]], "relaxed_in": "r²SCAN", "starting_structure": "a calculated one from the Alexandria database"}, "values": {"mean_charges_e": {"Y": 1.48, "Ni": -2.39, "Al": -0.29}, "mean_basin_volumes_Å3": {"Y": 17.8, "Ni": 28.2, "Al": 20.3}}, "ground_state": {"method": "r²SCAN", "program": "our DFT code", "energy_above_hull_meV_per_atom": 103, "magnetic_order": "none"}, "run_times": {"this_property": ["Our DFT code, r²SCAN single point with Bader charges (5 atoms, 864 k-points): 17 s on 4 vCPUs (AMD EPYC)."]}}